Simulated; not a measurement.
{"formula": "HoAu2", "space_group": "I4/mmm", "property": "relaxed structure and ground state", "method": {"name": "optB86b-vdW", "program": "VASP 6.6.1", "in_general": "The crystal is relaxed with density functional theory in VASP, a plane-wave PAW code, using optB86b-vdW, a nonlocal van der Waals functional, with spin. DFT starts from a learned potential's guess (PET-MAD or PET-OMat) where that lies near the starting structure, and from the starting structure too where the guess goes far. A few collinear magnetic orders are tried wherever a moment survives, and the relaxation keeps the starting symmetry unless such an order lowers it. All this is at 0 K, for perfectly ordered crystals, without zero-point energy, spin–orbit coupling or a Hubbard U. VASP gives the energies, forces and stresses, and our own optimiser moves the atoms and the cell, with the stress corrected for the finite cutoff.", "caveats": ["Holding 4f in the core can leave false steps in formation energy against La and Lu, which keep it in the valence. We haven't measured them in optB86b-vdW. A frozen 4f shell overstates the lanthanides' contraction. In our r²SCAN tests against measured cells, insulators' volumes were typically 2% too large with Pr or Nd and 1 to 2% too small with Dy to Tm, against 0.5% too large with Y, La or Lu.", "Our PAW files hold the 4f electrons of Ho in the core, as those of a trivalent ion, so its 4f moments and levels are left out unless a method treats that shell by name."]}, "notes": ["Ho is calculated as trivalent, with its 4f electrons held in the core, so their moment and levels are left out.", "Holding 4f in the core can leave false steps in formation energy against La and Lu, which keep it in the valence. We haven't measured them in optB86b-vdW. A frozen 4f shell overstates the lanthanides' contraction. In our r²SCAN tests against measured cells, insulators' volumes were typically 2% too large with Pr or Nd and 1 to 2% too small with Dy to Tm, against 0.5% too large with Y, La or Lu."], "values": {"volume_Å3_per_atom": 20.33, "density_g_per_cm3": 15.22, "formation_energy_eV_per_atom": -0.925, "band_gap_eV": 0.0, "magnetic_order_without_4f_moments": "none"}, "structure": {"cell": {"a": 3.689, "c": 8.96}, "sites": [["Ho", "2a", 0, 0, 0], ["Au", "4e", 0, 0, 0.335]], "relaxed_in": "optB86b-vdW", "starting_structure": "a measured one from the Crystallography Open Database", "before_relaxation": {"space_group": "I4/mmm", "cell": {"a": 3.677, "c": 8.94}, "sites": [["Ho", "2a", 0, 0, 0], ["Au", "4e", 0, 0, 0.333]]}}, "measured": ["Measured at an unlisted temperature: a = 3.677 Å and c = 8.940 Å (Atoji, The Journal of Chemical Physics, 1972; COD 1510419). The relaxed volume is 0.9% larger. In the measured cell, the relaxed fractional coordinates put every atom within 0.02 Å of its measured place."], "notes_on_the_results": {"notes": ["Relaxed HoAu₂: space group I4/mmm, 3 atoms in the primitive cell, 20.33 Å³ per atom, 15.22 g/cm³", "Neighbours: Ho has 10 Au at 3.00 Å and 4 Ho at 3.69 Å. Au has 5 Au (1 at 2.96 and 4 at 3.02 Å) and 5 Ho at 3.00 Å.", "Formation energy: −0.925 eV per atom, from hcp Ho (space group P6_3/mmc) and fcc Au (space group Fm-3m).", "Magnetism: no moments. No lower state came from starting with parallel spins. Ho's 4f moment is left out, since its 4f electrons are held in the core.", "Band gap (optB86b-vdW): none, so it is a metal. The density of states at the Fermi level, averaged over about 0.1 eV, is 0.36 per eV per atom."]}, "run_times": {"this_calculation": ["VASP, optB86b-vdW single point, 3 runs (3 atoms, light settings): from 17 s (400 k-points) to 29 s (400 k-points, spin-polarised) on 16 vCPUs, summing to 74 s.", "The learned potential PET-OMat, finite-difference Hessian to precondition DFT's relaxation, 2 runs (3 atoms): 8 to 9 s each on 4 vCPUs (AMD EPYC).", "VASP, optB86b-vdW relaxation, 2 runs (3 atoms, 3 steps): 60 s (400 k-points) and 2.8 min (1,944 k-points) on 16 vCPUs (Intel Xeon).", "VASP, optB86b-vdW single point with band energies (3 atoms, 864 k-points, bands at 153 k-points): 52 s on 16 vCPUs (AMD EPYC).", "Together these used 95 vCPU-minutes."]}}